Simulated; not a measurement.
{"formula": "Pa2O4S", "space_group": "R-3m", "property": "refractive index and optical absorption", "method": {"name": "r²SCAN by independent particles, moved to HSE06's gap, without excitons, local fields, phonons or spin–orbit coupling", "program": "dft", "known_error": "In our tests on 54 crystals with direct gaps over 1.2 eV, it missed the refractive index measured below the gap by 3% on average, while Abbe numbers were about a quarter too high, and absorption near the edge was often only half the measured."}, "notes": ["r²SCAN misplaces the f levels of Pa, so the transitions from or to them are unreliable.", "The onsets share the error of HSE06's gap. In our three tests on gaps that end in an empty f level, HSE06 without spin–orbit coupling lay 0 to 1.1 eV above the measured optical gap.", "The remaining notes are on the crystal's structure and ground state.", "Few compounds of Pa have been made, so a missing competing phase is likelier than usual.", "Where empty 5f levels set the gap, that in r²SCAN can be far narrower than a hybrid functional's, and we haven't tested it against measurement.", "With spin–orbit coupling a gap in r²SCAN is usually too narrow, so it needn't be nearer the real one than the gap without."], "caution": "Some of these results are doubtful; see the notes after them.", "values": {"refractive_index_at_long_wavelengths": 2.82, "electronic_permittivity": 7.94, "refractive_index_at_589_nm": 3.17, "refractive_index_at_589_nm_by_polarisation": {"across c": 3.17, "along c": 3.16}, "birefringence_at_long_wavelengths": 0.024, "birefringence_at_589_nm": 0.018, "abbe_number": null, "onset_of_direct_absorption_at_1_per_μm_eV": 2.56, "onset_above_band_gap_eV": 0.19, "onset_of_direct_absorption_at_10_per_μm_eV": 2.6, "direct_absorption_at_589_nm_per_μm": 0, "efficiency_of_an_ideal_solar_cell_0.5_μm_thick_by_direct_absorption_percent": 10.4}, "structure": {"cell": {"a": 3.856, "c": 22.373}, "sites": [["Pa", "6c", 0, 0, 0.2369], ["O", "6c", 0, 0, 0.1385], ["O", "6c", 0, 0, 0.4234], ["S", "3a", 0, 0, 0]], "relaxed_in": "r²SCAN", "starting_structure": "a calculated one from the Alexandria database"}, "ground_state": {"method": "r²SCAN", "program": "dft", "energy_above_hull_meV_per_atom": 17, "magnetic_order": "none"}, "notes_on_the_results": {"notes": ["Every transition is moved up by 0.85 eV, which makes the least direct gap 2.56 eV, as in HSE06. The band gap in HSE06 is 2.37 eV, and without phonons nothing is absorbed between the two.", "The transition across r²SCAN's least direct gap, at Γ, is allowed: its Kane energy 2|p|²/m is 1.03 eV, as a mean over polarisations (1.3 across c and 0.44 along c). Several states lie at each end, and the Kane energy is summed over those at one end.", "Up to 10 eV, the mean ε₂, smoothed by 0.1 eV, has peaks of 9.9 at 3.7 eV, 6.1 at 5.5 eV and 6.8 at 7.3 eV.", "The mean index rises by 0.7503 from 656 to 486 nm, for an Abbe number of 2.9, which doesn't count, since the crystal absorbs at or near those wavelengths.", "Sunlight (AM1.5G) offers 7.9 mA/cm² above the band gap of 2.37 eV, of which a film 500 nm thick on a mirror, with no reflection at its front, absorbs 5.5 by direct transitions. With only the radiative loss of a perfect absorber with that gap, a film's efficiency would be 10.4%.", "Spin–orbit coupling, which is left out, narrows the least direct gap by 0.34 eV, and may move the onsets by as much. A solar cell's efficiency could be far from this one.", "The remaining notes are on the crystal's structure and ground state.", "The crystal lies 17 meV per atom above another structure of this formula, one from our own calculations in space group Cmmm."]}, "run_times": {"this_property": ["HSE06 single point with band energies (7 atoms, 196 k-points, bands at 3 k-points): 44 s on 16 vCPUs (Intel Xeon).", "r²SCAN single point with independent-particle optics (7 atoms, 242 k-points, 121-point k-mesh for the optics, 74 bands, k·p interpolation between the k-points): 33 s on 4 vCPUs (Intel Xeon).", "r²SCAN single point with independent-particle optics (7 atoms, 242 k-points, 1 k-point for the optics, 35 empty bands): 14 s on 4 vCPUs (Intel Xeon).", "Together these used 15 vCPU-minutes."]}}